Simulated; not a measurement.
{"formula": "RbAg2SbS4", "space_group": "P3_221", "property": "effective masses", "method": {"name": "r²SCAN+rVV10 without spin–orbit coupling or phonons, as the bare bands' conductivity masses, averaged over each edge's carriers at 300 K", "program": "The DFT code and BoltzTraP2 26.3.1"}, "notes": ["A carrier's mass is the harmonic mean over directions.", "The distance to the next band is the least at one k-point, among the states within 0.1 eV of the edge.", "The remaining notes are on the crystal's structure and ground state.", "r²SCAN+rVV10 puts Cu's and Ag's filled d levels too high, so such a compound's gap is typically 0.6 to 1.1 eV too narrow, and can close."], "caution": "Some of these results are doubtful; see the notes after them.", "values": {"electron_mass_mₑ": 0.24, "electron_masses_by_direction_mₑ": {"in the ab plane": 0.24, "along c": 0.25}, "electron_density_of_states_mass_mₑ": 0.23, "effective_density_of_conduction_states_at_300_K_per_cm3": 2.7e+18, "conduction_bottom_at": "Γ", "distance_to_the_next_conduction_band_eV": 0.65, "hole_mass_mₑ": 0.61, "hole_masses_by_direction_mₑ": {"in the ab plane": 0.54, "along c": 0.83}, "hole_density_of_states_mass_mₑ": 0.57, "effective_density_of_valence_states_at_300_K_per_cm3": 1.1e+19, "valence_top_at": "A", "distance_to_the_next_valence_band_eV": 0.1}, "structure": {"cell": {"a": 6.617, "c": 16.616}, "sites": [["Rb", "3a", 0.4462, 0, "2/3"], ["Ag", "6c", 0.0952, 0.3912, 0.5719], ["Sb", "3b", 0.2795, 0, "1/6"], ["S", "6c", 0.0189, 0.4969, 0.948], ["S", "6c", 0.0948, 0.7605, 0.5071]], "relaxed_in": "r²SCAN+rVV10", "starting_structure": "a measured one from the Crystallography Open Database"}, "ground_state": {"method": "r²SCAN+rVV10", "program": "dft", "energy_above_hull_meV_per_atom": 6, "magnetic_order": "none"}, "notes_on_the_results": {"notes": ["The gap of these bands, 1.03 eV, is well under HSE06's with spin–orbit coupling, 1.72, so a light band's mass is probably too light."], "on_the_method": {"known_error": "These bands' gap is far from HSE06's, which our tests don't cover, and a light band's mass can then be off by a factor of two or more."}}, "run_times": {"this_property": ["r²SCAN+rVV10 single point with band energies, 6 runs (24 atoms, 36 k-points): from 18 s (bands at 19 k-points) to 96 s (bands at 320 k-points) on 16 vCPUs (AMD EPYC), summing to 4.8 min.", "BoltzTraP2, band interpolation and Boltzmann transport (24 atoms, 6 bands, 173 irreducible k-points): 8 s on 4 vCPUs (AMD EPYC).", "Together these used 78 vCPU-minutes."]}}